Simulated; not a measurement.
{"formula": "Sc6Rh5Ir", "space_group": "Cmmm", "property": "Bader charges", "method": {"name": "r²SCAN, with Bader's analysis of the density", "program": "our DFT code", "known_error": "In our tests on over 100 crystals, our DFT code's and VASP's mean charges of an element differed by 0.01 e in the median, and by about 0.3 e at most, in perchlorates, where our DFT code's match a calculation with all the electrons."}, "notes": ["Sites are numbered by element in the order of the structure's list, and are given only where an element's atoms differ by 0.05 e or more.", "A Bader charge is not an oxidation state: in a salt it's usually smaller, and in an alloy it also counts how the atoms share the space.", "Our own script averages the atoms' charges, and gives any maximum of the density on a bond between two like atoms of a non-metal or metalloid to those atoms.", "Electrons between the atoms, as in an electride, count as an atom's unless the density has a maximum there.", "The values leave out spin–orbit coupling."], "values": {"mean_charges_e": {"Sc": 1.59, "Rh": -1.51, "Ir": -1.95}, "charges_of_unlike_sites_e": {"Rh1": -1.47, "Rh2": -1.57, "Rh3": -1.47}, "mean_basin_volumes_Å3": {"Sc": 10.0, "Rh": 22.7, "Ir": 25.4}}, "structure": {"cell": {"a": 4.541, "b": 13.623, "c": 6.419}, "sites": [["Sc", "4k", 0, 0, 0.2503], ["Sc", "8n", 0, 0.3335, 0.25], ["Rh", "2b", 0.5, 0, 0], ["Rh", "4i", 0, 0.1667, 0], ["Rh", "4j", 0, 0.1671, 0.5], ["Ir", "2c", 0.5, 0, 0.5]], "relaxed_in": "r²SCAN", "starting_structure": "a calculated one from the Alexandria database"}, "ground_state": {"method": "r²SCAN", "program": "our DFT code", "energy_above_hull_meV_per_atom": 2, "magnetic_order": "none"}, "run_times": {"this_property": ["Our DFT code, r²SCAN single point with Bader charges (12 atoms, 432 k-points): 41 s on 4 vCPUs (AMD EPYC)."]}}